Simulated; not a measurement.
{"material": "amorphous SiO₂/largely crystalline HfO₂ with an oxide layer of 50% Nb and 50% W", "family": "dipole layers between amorphous silica and largely crystalline hafnia", "design": {"dopant": "W", "codopant": "Nb", "share": 50}, "added_cations_1e14_per_cm2": {"Nb": 3.63, "W": 3.63}, "method": "Learned potentials made this structure. NEP89 quenched the two films, and PET-MAD relaxed them, and then, with every mass set to 25 u, melted the middle of the stack at 5000 K, held it at 3200 K for 4.5 ps, cooled it to 1400 K in 9 ps and then to 100 K, and relaxed it. r²SCAN at 500 eV (PAW, Γ point, dipole correction) then relaxed it for up to 12 steps, towards 0.12 eV/Å. Atoms tagged 0 stayed where the potentials put them, and those tagged 2 moved as one body. The undoped stacks' and crystalline oxides' values were calculated beforehand in the DFT code, with the same PAW files. A threshold shift is the vacuum step of a blank, which is the same stack with a layer of HfO₂, less this stack's.", "check_against_measurements": "This method missed its check: for six elements, differences between mean shifts were 0.32 V off, where 0.25 was allowed and predicting no change gives 0.44. That supports a large change's direction, and not its size. The other quantities are unchecked. No measured shift was compared for Nb. No measured shift was compared for W.", "limits": "There is no silicon channel, gate metal or fixed charge, and the layer was put at the interface by hand. The potentials have no explicit long-range electrostatics. PET-MAD's energies favour large dipoles more than r²SCAN's do, so it probably exaggerates differences between layers. The slab's free faces can set its gap. The melt's height is fixed by an assumed volume for each oxide, which the added thickness mostly repeats.", "note": "This is one small glass. Its step scatters from glass to glass by 0.6 to 1.2 V, depending on the layer, so only the mean of many is a prediction. A state's shares are as the DFT code divides it among the atoms, and another division would give other shares.", "zero_of_the_shifts": "The blank only adds HfO₂ to HfO₂, which should shift nothing, yet its vacuum step lies 0.26 ± 0.05 V from that of the stack with no layer, for an unknown cause. So the zero of these shifts is unsure by about that much, and those from the blank were mostly more negative than the measured ones. This layer's mean shift is negative from the blank and positive from the stack with no layer, so the calculation doesn't show which way it moves a threshold.", "threshold_shift_of_all_cells_V": {"mean": -0.251, "standard_error": 0.067, "cells": 125, "mean_from_the_stack_with_no_layer": 0.015}, "r2SCAN": {"vacuum_step_hafnia_less_silica_eV": -1.507, "slab_gap_eV": 2.652, "highest_filled_state_shares": {"Si": 0.0, "O": 0.95, "Hf": 0.04, "Nb": 0.0, "W": 0.0}, "lowest_empty_state_shares": {"Si": 0.0, "O": 0.37, "Hf": 0.02, "Nb": 0.05, "W": 0.56}, "threshold_shift_V": -0.288, "largest_force_left_eV_per_angstrom": 0.078, "dopants": {"Nb": {"effective_coordination_number": 4.64, "oxygen_bond_angstrom": 1.924, "share_of_its_oxygens_on_Si": 0.11, "share_of_its_oxygens_on_Hf": 0.56}, "W": {"effective_coordination_number": 4.89, "oxygen_bond_angstrom": 1.86, "share_of_its_oxygens_on_Si": 0.06, "share_of_its_oxygens_on_Hf": 0.56}}, "Si_O_Si_bridges": 45, "oxygens_on_one_Si": 6, "O_O_bonds": 0}, "structure_from_the_learned_potentials": {"cell_angstrom": [10.5, 10.5, 30.0], "elements": "Si O O Si O O Si O O O O O O O O O O O Si Si O Si O O O O Si Si O O Si O O Si Si O Si O Si Si O O O O Si Si O O O O O O O Si Si O O O Si Si Si O O Si O O O Si O O O Si O O O O Hf O O O O Hf O O O O Hf O O O O O O Hf O Hf O O Hf O O O O Hf Hf Hf Hf Hf O Hf Hf Hf Hf O Hf Hf Hf O Hf O O O O Hf O Hf O O O O O O O O O O Hf O O Hf O Hf O O O Nb Nb O O O W O O W O O O O O O O O O O O O O O W Nb O W O Nb", "tags": "001001101000110110010000100110111011001001111000011011011100100101110101111211211112112222121222212212221121211121221122111221112212122211222112111111111111111111111111111111", "positions_angstrom": [[9.808, 4.388, 5.912], [6.827, 3.411, 7.706], [10.341, 5.758, 9.682], [0.954, 9.727, 6.36], [6.502, 7.398, 5.364], [4.91, 6.716, 9.77], [3.013, 4.494, 9.079], [2.878, 5.903, 8.268], [8.517, 7.555, 9.726], [0.759, 0.532, 5.374], [5.803, 4.938, 5.916], [9.678, 7.114, 7.368], [7.893, 1.681, 15.85], [4.329, 10.11, 10.938], [9.866, 4.404, 7.527], [3.194, 8.498, 9.102], [8.043, 2.008, 11.447], [4.779, 7.23, 7.201], [6.358, 0.833, 6.348], [8.358, 0.504, 10.915], [8.28, 4.0, 5.518], [10.03, 7.358, 5.805], [0.396, 3.266, 5.42], [7.738, 0.859, 7.247], [6.354, 3.795, 10.326], [0.888, 8.255, 5.679], [6.811, 3.658, 6.11], [9.439, 6.634, 10.717], [1.626, 9.972, 10.838], [4.859, 0.7, 7.064], [0.023, 4.292, 9.018], [8.41, 5.786, 14.383], [0.704, 1.774, 11.982], [3.263, 0.778, 7.498], [5.78, 3.12, 8.95], [3.442, 4.755, 10.63], [3.914, 7.117, 8.544], [10.159, 9.804, 7.382], [5.552, 0.657, 10.787], [6.037, 6.415, 6.559], [4.265, 3.652, 8.525], [9.529, 3.721, 12.957], [5.695, 1.531, 9.394], [1.579, 3.819, 8.882], [4.183, 6.126, 11.088], [0.844, 1.93, 6.225], [7.196, 6.24, 7.718], [6.655, 10.052, 5.367], [10.175, 5.834, 5.238], [1.184, 4.441, 12.0], [8.46, 5.77, 11.693], [2.39, 1.992, 6.788], [0.003, 7.347, 11.69], [0.608, 0.148, 11.913], [7.415, 8.677, 5.761], [9.526, 10.288, 11.768], [9.991, 3.33, 10.234], [3.059, 0.718, 9.087], [9.21, 0.554, 7.894], [8.287, 7.394, 8.136], [0.079, 3.271, 11.779], [6.299, 2.237, 5.503], [8.869, 8.301, 5.117], [3.014, 9.859, 9.996], [10.222, 1.77, 7.424], [6.986, 3.956, 12.91], [6.916, 10.264, 10.928], [6.713, 2.938, 11.687], [7.6, 8.695, 7.403], [9.013, 0.521, 9.455], [2.43, 9.941, 7.028], [8.355, 4.84, 13.032], [6.578, 2.442, 20.731], [4.386, 5.419, 19.051], [2.851, 7.91, 20.647], [6.271, 8.99, 24.872], [1.434, 6.281, 12.566], [2.84, 5.358, 21.177], [2.773, 8.993, 24.874], [0.278, 0.285, 19.041], [4.73, 0.42, 18.922], [7.876, 6.462, 20.706], [5.258, 5.972, 12.278], [4.517, 6.587, 22.869], [0.069, 3.116, 17.897], [9.315, 7.62, 16.802], [4.516, 2.589, 24.446], [9.769, 6.551, 24.831], [1.019, 9.312, 23.061], [2.769, 3.738, 24.883], [1.539, 8.963, 15.771], [6.267, 1.296, 24.817], [3.049, 6.61, 16.787], [2.77, 10.427, 23.34], [1.012, 1.341, 22.861], [6.271, 10.428, 23.344], [4.515, 1.337, 22.86], [9.799, 0.227, 21.371], [9.77, 10.431, 23.346], [9.771, 8.995, 24.878], [6.181, 5.318, 21.137], [4.52, 9.31, 23.055], [8.02, 1.34, 22.864], [4.521, 7.843, 24.45], [10.031, 4.137, 19.54], [6.111, 4.014, 19.443], [1.017, 2.589, 24.451], [9.45, 9.002, 18.521], [6.264, 3.738, 24.873], [0.979, 1.25, 20.704], [6.331, 9.169, 19.455], [2.678, 4.056, 19.317], [8.022, 7.844, 24.451], [6.171, 7.836, 20.978], [6.268, 5.178, 23.35], [2.768, 5.179, 23.356], [4.423, 6.773, 20.683], [3.824, 8.321, 14.599], [1.02, 7.845, 24.456], [9.767, 1.299, 24.821], [6.172, 0.008, 21.149], [7.983, 1.76, 18.639], [1.129, 5.454, 19.145], [9.769, 5.181, 23.357], [8.023, 6.589, 22.868], [0.742, 1.347, 17.409], [9.809, 5.653, 21.17], [0.079, 8.048, 19.742], [8.02, 4.063, 23.063], [8.023, 9.312, 23.058], [9.445, 2.561, 20.667], [2.77, 6.55, 24.827], [8.084, 4.776, 19.515], [2.765, 1.296, 24.811], [1.018, 4.065, 23.068], [6.272, 6.548, 24.821], [1.211, 6.787, 20.726], [7.887, 7.714, 19.146], [4.515, 4.06, 23.058], [8.018, 2.592, 24.45], [9.767, 3.74, 24.883], [4.582, 1.288, 20.776], [1.237, 3.252, 20.49], [1.015, 6.592, 22.873], [5.16, 0.965, 16.362], [8.177, 7.447, 15.388], [5.235, 6.395, 17.285], [10.048, 10.133, 16.874], [3.003, 7.098, 11.648], [6.693, 7.494, 16.51], [2.413, 7.328, 15.288], [2.994, 6.049, 14.046], [5.029, 7.811, 18.611], [3.906, 1.682, 17.562], [2.601, 0.998, 16.511], [0.786, 6.923, 14.458], [0.963, 9.948, 13.349], [4.275, 3.153, 20.195], [3.431, 3.447, 17.419], [5.748, 2.63, 17.928], [6.648, 7.856, 13.939], [2.39, 1.756, 18.894], [7.128, 9.947, 17.532], [9.038, 9.126, 14.611], [6.421, 5.135, 17.677], [0.254, 1.189, 15.204], [5.526, 1.834, 11.936], [8.175, 10.047, 19.756], [0.12, 9.935, 15.037], [5.085, 6.951, 13.892], [5.216, 5.843, 15.334], [6.939, 1.231, 17.186], [2.776, 0.43, 21.228], [8.125, 1.243, 20.663]]}, "structure_after_r2SCAN": {"cell_angstrom": [10.5, 10.5, 30.0], "elements": "Si O O Si O O Si O O O O O O O O O O O Si Si O Si O O O O Si Si O O Si O O Si Si O Si O Si Si O O O O Si Si O O O O O O O Si Si O O O Si Si Si O O Si O O O Si O O O Si O O O O Hf O O O O Hf O O O O Hf O O O O O O Hf O Hf O O Hf O O O O Hf Hf Hf Hf Hf O Hf Hf Hf Hf O Hf Hf Hf O Hf O O O O Hf O Hf O O O O O O O O O O Hf O O Hf O Hf O O O Nb Nb O O O W O O W O O O O O O O O O O O O O O W Nb O W O Nb", "tags": "001001101000110110010000100110111011001001111000011011011100100101110101111211211112112222121222212212221121211121221122111221112212122211222112111111111111111111111111111111", "positions_angstrom": [[9.808, 4.388, 5.912], [6.827, 3.411, 7.706], [10.386, 5.718, 9.676], [0.954, 9.727, 6.36], [6.502, 7.398, 5.364], [4.912, 6.714, 9.767], [3.014, 4.494, 9.073], [2.878, 5.903, 8.268], [8.533, 7.492, 9.736], [0.759, 0.532, 5.374], [5.803, 4.938, 5.916], [9.678, 7.114, 7.368], [8.219, 1.224, 15.918], [4.321, 10.125, 10.926], [9.866, 4.404, 7.527], [3.205, 8.501, 9.09], [8.03, 2.002, 11.383], [4.779, 7.23, 7.201], [6.358, 0.833, 6.348], [8.352, 0.487, 10.908], [8.28, 4.0, 5.518], [10.03, 7.358, 5.805], [0.396, 3.266, 5.42], [7.738, 0.859, 7.247], [6.346, 3.805, 10.328], [0.888, 8.255, 5.679], [6.811, 3.658, 6.11], [9.481, 6.577, 10.716], [1.613, 9.909, 10.805], [4.859, 0.7, 7.064], [0.046, 4.258, 9.004], [8.682, 5.549, 14.409], [0.802, 1.7, 11.953], [3.263, 0.778, 7.498], [5.779, 3.125, 8.951], [3.426, 4.769, 10.626], [3.914, 7.117, 8.544], [10.159, 9.804, 7.382], [5.553, 0.661, 10.787], [6.037, 6.415, 6.559], [4.265, 3.652, 8.525], [9.578, 3.511, 12.929], [5.695, 1.535, 9.392], [1.6, 3.794, 8.849], [4.2, 6.122, 11.091], [0.844, 1.93, 6.225], [7.196, 6.24, 7.718], [6.655, 10.052, 5.367], [10.175, 5.834, 5.238], [1.197, 4.412, 12.019], [8.571, 5.649, 11.703], [2.39, 1.992, 6.788], [0.042, 7.301, 11.687], [0.617, 0.082, 11.9], [7.415, 8.677, 5.761], [9.519, 10.293, 11.782], [10.053, 3.271, 10.218], [3.046, 0.722, 9.084], [9.21, 0.554, 7.894], [8.287, 7.394, 8.136], [0.162, 3.19, 11.753], [6.299, 2.237, 5.503], [8.869, 8.301, 5.117], [3.014, 9.855, 9.985], [10.222, 1.77, 7.424], [7.044, 3.92, 12.917], [6.907, 10.25, 10.93], [6.718, 2.933, 11.674], [7.6, 8.695, 7.403], [9.015, 0.48, 9.452], [2.43, 9.941, 7.028], [8.482, 4.693, 13.023], [6.907, 2.006, 20.795], [4.714, 4.997, 19.111], [3.191, 7.461, 20.74], [6.617, 8.543, 24.944], [1.482, 6.258, 12.57], [3.185, 4.911, 21.242], [3.119, 8.546, 24.946], [0.646, -0.165, 19.102], [5.081, -0.005, 18.994], [8.218, 6.024, 20.773], [5.301, 5.896, 12.238], [4.864, 6.14, 22.942], [0.407, 2.674, 17.984], [9.622, 7.227, 16.873], [4.862, 2.142, 24.518], [10.115, 6.104, 24.903], [1.365, 8.865, 23.133], [3.115, 3.291, 24.956], [1.888, 8.818, 15.784], [6.613, 0.85, 24.889], [3.24, 6.377, 16.819], [3.116, 9.98, 23.412], [1.358, 0.894, 22.933], [6.617, 9.981, 23.416], [4.861, 0.89, 22.932], [10.148, -0.208, 21.436], [10.117, 9.984, 23.419], [10.117, 8.548, 24.951], [6.517, 4.879, 21.197], [4.866, 8.863, 23.127], [8.366, 0.894, 22.937], [4.867, 7.396, 24.522], [10.37, 3.697, 19.617], [6.456, 3.577, 19.501], [1.363, 2.142, 24.523], [9.806, 8.59, 18.593], [6.61, 3.291, 24.946], [1.333, 0.796, 20.778], [6.674, 8.726, 19.527], [3.02, 3.635, 19.408], [8.368, 7.397, 24.523], [6.524, 7.398, 21.057], [6.614, 4.731, 23.422], [3.114, 4.732, 23.428], [4.769, 6.337, 20.76], [4.164, 8.062, 14.703], [1.366, 7.398, 24.528], [10.114, 0.852, 24.893], [6.524, -0.429, 21.223], [8.306, 1.297, 18.723], [1.466, 5.012, 19.229], [10.116, 4.734, 23.429], [8.369, 6.142, 22.941], [1.095, 0.935, 17.476], [10.15, 5.205, 21.243], [0.422, 7.601, 19.802], [8.366, 3.616, 23.136], [8.37, 8.865, 23.13], [9.773, 2.128, 20.743], [3.116, 6.103, 24.899], [8.416, 4.342, 19.574], [3.111, 0.849, 24.884], [1.365, 3.618, 23.141], [6.619, 6.101, 24.893], [1.548, 6.35, 20.804], [8.239, 7.281, 19.222], [4.861, 3.614, 23.131], [8.364, 2.145, 24.523], [10.113, 3.293, 24.955], [4.938, 0.856, 20.854], [1.573, 2.797, 20.564], [1.362, 6.145, 22.945], [5.501, 0.513, 16.444], [8.465, 7.154, 15.472], [5.531, 5.972, 17.34], [10.337, 9.762, 16.935], [3.038, 7.095, 11.673], [6.952, 7.104, 16.565], [2.686, 7.128, 15.314], [3.125, 5.864, 14.049], [5.363, 7.372, 18.698], [4.254, 1.29, 17.637], [2.968, 0.674, 16.54], [0.981, 6.944, 14.448], [0.966, 9.823, 13.31], [4.617, 2.715, 20.262], [3.783, 3.062, 17.506], [6.091, 2.197, 17.993], [6.915, 7.498, 13.988], [2.745, 1.321, 18.95], [7.48, 9.49, 17.604], [9.238, 8.844, 14.74], [6.728, 4.723, 17.709], [0.562, 0.886, 15.332], [5.53, 1.836, 11.937], [8.522, 9.599, 19.844], [0.371, 9.645, 15.081], [5.339, 6.657, 13.967], [5.396, 5.489, 15.387], [7.266, 0.771, 17.251], [3.129, -0.012, 21.3], [8.465, 0.804, 20.726]]}, "run_times": ["melt and quench of 2 cells with the learned potential PET-MAD, 64 runs (174 atoms): 2,181 to 5,642 s each on 4 vCPUs (AMD EPYC, Intel Xeon).", "r²SCAN relaxation, 128 runs (174 atoms): 111 to 949 s each on 16 vCPUs (AMD EPYC, Intel Xeon).", "HSE06 single point, 4 runs (174 atoms): 442 to 530 s each on 16 vCPUs (AMD EPYC)."]}